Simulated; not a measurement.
{"formula": "Cs2AgAuBr2Cl4", "space_group": "I4/mmm", "property": "spin–orbit splittings at the band edges", "method": {"name": "r²SCAN with spin–orbit coupling", "program": "dft", "known_error": "In our tests on 11 semiconductors with no atom heavier than tellurium, r²SCAN's split-off energies were typically 5% under the measured ones (in Carrier and Wei, arXiv:cond-mat/0403409), while its gaps are usually too narrow, and its spin splittings have had only one test against measurement (Sakano et al., arXiv:1205.3005)."}, "notes": ["The bands, and so the gap, were made self-consistent with spin–orbit coupling, with no atom moved.", "The crystal has an inversion, which with time reversal keeps every level twofold, so no band's spins are split.", "Coordinates of k are in the reciprocal axes of the conventional cell.", "The remaining notes are on the crystal's structure and ground state.", "r²SCAN+rVV10 puts Cu's and Ag's filled d levels too high, so such a compound's gap is typically 1 to 2 eV too narrow, and can close."], "structure": {"cell": {"a": 7.281, "c": 11.35}, "sites": [["Cs", "4d", 0, 0.5, 0.25], ["Ag", "2a", 0, 0, 0], ["Au", "2b", 0, 0, 0.5], ["Br", "4e", 0, 0, 0.2215], ["Cl", "8h", 0.2718, 0.2718, 0]], "relaxed_in": "r²SCAN+rVV10", "starting_structure": "a calculated one from the Open Quantum Materials Database"}, "values": {"r²SCAN_gap_without_the_coupling_eV": 0.47, "r²SCAN_gap_with_the_coupling_eV": 0.49, "valence_top_at": "near k = (0.29, 0, 0)", "conduction_bottom_at": "near k = (0.5, 0, 0)", "valence_spin_splitting_meV": 0, "valence_spin_splitting_coefficient_α_eV_Å": 0, "conduction_spin_splitting_meV": 0, "conduction_spin_splitting_coefficient_α_eV_Å": 0}, "ground_state": {"method": "r²SCAN+rVV10", "program": "dft", "energy_above_hull_meV_per_atom": 13, "magnetic_order": "none"}, "notes_on_the_results": {"notes": ["Without the coupling, neither edge is a threefold level that lies clear of the other bands, so no split-off energy is given."]}, "run_times": {"this_property": ["r²SCAN single point, 2 runs (10 atoms): 13 s (32 k-points) and 13 s (5×5×5 k-mesh) on 4 vCPUs (Intel Xeon).", "r²SCAN single point with band energies, 2 runs (10 atoms, 75 k-points): 22 s (bands at 24 k-points) and 35 s (bands at 62 k-points) on 4 vCPUs (Intel Xeon).", "r²SCAN+SOC single point with band energies (10 atoms, 75 k-points, with a search for the band edges over many further k-points): 13 s on 16 vCPUs (Intel Xeon).", "Together these used 9.0 vCPU-minutes."]}}